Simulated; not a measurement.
{"formula": "MgS", "space_group": "R3m", "property": "second-order optical susceptibility", "method": {"name": "r²SCAN perturbation theory to third order, for the electrons at low frequency with the ions held", "program": "Our DFT code, with our own scripts for the figures over directions", "known_error": "In our tests on 17 crystals with gaps over 1.5 eV in r²SCAN, a main entry was typically 15% from the one measured with infrared light and at worst 3 times it, in NaNO₂, and small entries were far rougher."}, "notes": ["The response has local fields but no excitons, and keeps r²SCAN's own gap, which is about 4.1 eV on its k-mesh, though a mesh can miss the band edges.", "d is half of χ⁽²⁾, in Voigt's notation with x along a and z along c. Symmetry, and Kleinman's at low frequency, gives the entries that aren't listed, and all change sign in the inverted crystal.", "A powder's d is Kurtz and Perry's root mean square over orientations, which ignores phase matching. The largest d is a size, without its sign.", "Miller's ratio is the powder's d over the cube of the mean linear susceptibility.", "The remaining notes are on the crystal's structure and ground state.", "The gap in r²SCAN is typically 20 to 30% too narrow, by our tests."], "values": {"powder_d_pm_per_V": 0.78, "largest_d_with_pump_and_harmonic_polarised_alike_pm_per_V": 1.01, "light_polarised_for_that_d": "at θ = 64° from z and φ = −30° from x", "d_pm_per_V": {"d33": 0.95, "d31": -0.75, "d22": -0.4}, "refractive_indices_for_light_polarised": {"across c": 1.937, "along c": 1.944}, "miller_ratio_pm_per_V": 0.037}, "measured": ["Measured on MgS (Fm-3m): refractive index 2.271 (at 589 nm, 298 K).", "Measured on MgS (Fm-3m): refractive index 2.268 (at 589 nm, 298 K).", "Measured on MgS (B1, Fm-3m): refractive index 2.271 (at 589 nm)."], "structure": {"cell": {"a": 4.011, "c": 58.633}, "sites": [["Mg", "3a", 0, 0, 0], ["Mg", "3a", 0, 0, 0.111], ["Mg", "3a", 0, 0, 0.222], ["Mg", "3a", 0, 0, 0.389], ["Mg", "3a", 0, 0, 0.611], ["Mg", "3a", 0, 0, 0.8334], ["S", "3a", 0, 0, 0.0419], ["S", "3a", 0, 0, 0.1529], ["S", "3a", 0, 0, 0.2639], ["S", "3a", 0, 0, 0.4308], ["S", "3a", 0, 0, 0.6529], ["S", "3a", 0, 0, 0.8751]], "relaxed_in": "r²SCAN", "starting_structure": "a calculated one from the Alexandria database"}, "ground_state": {"method": "r²SCAN", "program": "our DFT code", "energy_above_hull_meV_per_atom": 29, "magnetic_order": "none"}, "repeats": [{"of": "the static χ⁽²⁾", "report": ["Static χ⁽²⁾: ABINIT reaches it only in the LDA, so both programs were run in that, on the same structure. ABINIT, with norm-conserving potentials, gives a powder's d of 1.57 pm/V, and our DFT code 1.52. With their difference added, in proportion, to the tensor in r²SCAN, the powder's d is 0.80 pm/V, and the largest with pump and harmonic polarised alike 1.03.", "The repeat adds ABINIT's difference from our DFT code, which is known only in the LDA. So it tests neither our DFT code's nonlinear response in any other functional, nor our own scripts, which work out the figures for both codes."], "run_times": {"this_calculation": ["Our DFT code, LDA DFPT Raman tensors and χ⁽²⁾ with their ground state (12 atoms, 16 k-points, 128-point k-mesh for the density and further k-points of its own for the field's response): 2.1 min on 16 vCPUs (Intel Xeon)."]}}], "notes_on_the_results": {"notes": ["The remaining notes are on the crystal's structure and ground state.", "The crystal lies 29 meV per atom above another structure of this formula, a measured one (COD 9008672) in space group Fm-3m."]}, "run_times": {"this_property": ["Our DFT code, r²SCAN DFPT Raman tensors and χ⁽²⁾ with their ground state (12 atoms, 16 k-points, 128-point k-mesh for the density and further k-points of its own for the field's response): 3.1 min on 16 vCPUs (Intel Xeon)."]}}